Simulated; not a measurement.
{"formula": "MgSc2F8", "space_group": "C2/m", "property": "infrared spectrum", "method": {"name": "r²SCAN, from the harmonic vibrations at Γ and the Born charges", "program": "dft", "known_error": "In our tests of r²SCAN on 200 measured infrared and Raman lines of 41 crystals, half of the frequencies were within 1.6% and nine in ten within 7%, soft ones worst, but no intensity was compared with a measurement."}, "notes": ["By symmetry, the optical modes are 9Ag + 6Bg, seen in Raman spectra alone; and 6Au + 9Bu, seen in infrared spectra alone.", "Only a few kinds of bond are examined in naming a mode's motion, so it may also stretch others.", "The lines are at their harmonic, transverse frequencies. Stability away from Γ wasn't calculated. Intensities are areas, averaged over directions and for a mole of the formula as it's written. A relative one has the largest as 100, and is null where symmetry forbids the line. Brackets give the direction of the field that is absorbed. Only the main shares of the kinetic energy are given.", "The remaining notes are on the crystal's structure and ground state.", "The gap of a halide in r²SCAN is typically 25 to 35% too narrow, by our tests."], "values": {"infrared_active_lines": 15, "strongest_line_cm-1": 393, "its_intensity_km_per_mol": 822, "total_intensity_km_per_mol": 4204, "highest_polar_longitudinal_frequency_cm-1": 736, "lines": [{"frequency_cm-1": 101, "symmetry": "Bg", "relative_intensity": null, "raman_active": true, "kinetic_energy": "F 100%"}, {"frequency_cm-1": 106, "symmetry": "Ag", "relative_intensity": null, "raman_active": true, "kinetic_energy": "F 99%"}, {"frequency_cm-1": 110, "symmetry": "Au (∥ b)", "relative_intensity": 0, "raman_active": false, "kinetic_energy": "F 96%"}, {"frequency_cm-1": 153, "symmetry": "Bg", "relative_intensity": null, "raman_active": true, "kinetic_energy": "F 99%"}, {"frequency_cm-1": 196, "symmetry": "Bu (⊥ b)", "relative_intensity": 20, "raman_active": false, "kinetic_energy": "F 86%"}, {"frequency_cm-1": 199, "symmetry": "Ag", "relative_intensity": null, "raman_active": true, "kinetic_energy": "Sc 83%, F 17%"}, {"frequency_cm-1": 201, "symmetry": "Au (∥ b)", "relative_intensity": 57, "raman_active": false, "kinetic_energy": "F 66%, Sc 19%"}, {"frequency_cm-1": 247, "symmetry": "Bg", "relative_intensity": null, "raman_active": true, "kinetic_energy": "F 95%"}, {"frequency_cm-1": 252, "symmetry": "Ag", "relative_intensity": null, "raman_active": true, "kinetic_energy": "F 93%"}, {"frequency_cm-1": 257, "symmetry": "Bu (⊥ b)", "relative_intensity": 0, "raman_active": false, "kinetic_energy": "F 97%"}, {"frequency_cm-1": 260, "symmetry": "Au (∥ b)", "relative_intensity": 0, "raman_active": false, "kinetic_energy": "F 93%"}, {"frequency_cm-1": 276, "symmetry": "Bu (⊥ b)", "relative_intensity": 72, "raman_active": false, "kinetic_energy": "F 65%, Sc 25%"}, {"frequency_cm-1": 289, "symmetry": "Au (∥ b)", "relative_intensity": 9, "raman_active": false, "kinetic_energy": "Mg 44%, F 31%, Sc 24%", "motion": "stretches Sc–F and Mg–F"}, {"frequency_cm-1": 301, "symmetry": "Bg", "relative_intensity": null, "raman_active": true, "kinetic_energy": "F 93%", "motion": "stretches Sc–F"}, {"frequency_cm-1": 308, "symmetry": "Ag", "relative_intensity": null, "raman_active": true, "kinetic_energy": "F 51%, Sc 49%"}, {"frequency_cm-1": 323, "symmetry": "Au (∥ b)", "relative_intensity": 4, "raman_active": false, "kinetic_energy": "F 79%, Mg 17%"}, {"frequency_cm-1": 328, "symmetry": "Bu (⊥ b)", "relative_intensity": 50, "raman_active": false, "kinetic_energy": "F 64%, Mg 35%"}, {"frequency_cm-1": 333, "symmetry": "Ag", "relative_intensity": null, "raman_active": true, "kinetic_energy": "F 82%, Sc 18%"}, {"frequency_cm-1": 359, "symmetry": "Bg", "relative_intensity": null, "raman_active": true, "kinetic_energy": "Sc 69%, F 31%"}, {"frequency_cm-1": 376, "symmetry": "Bu (⊥ b)", "relative_intensity": 49, "raman_active": false, "kinetic_energy": "F 60%, Mg 25%", "motion": "stretches Sc–F and Mg–F"}, {"frequency_cm-1": 387, "symmetry": "Ag", "relative_intensity": null, "raman_active": true, "kinetic_energy": "F 92%", "motion": "stretches Sc–F"}, {"frequency_cm-1": 393, "symmetry": "Au (∥ b)", "relative_intensity": 100, "raman_active": false, "kinetic_energy": "F 77%", "motion": "stretches Sc–F and Mg–F"}, {"frequency_cm-1": 405, "symmetry": "Bu (⊥ b)", "relative_intensity": 7, "raman_active": false, "kinetic_energy": "Mg 41%, Sc 39%, F 19%"}, {"frequency_cm-1": 423, "symmetry": "Bu (⊥ b)", "relative_intensity": 23, "raman_active": false, "kinetic_energy": "Mg 44%, Sc 28%, F 28%", "motion": "stretches Sc–F and Mg–F"}, {"frequency_cm-1": 433, "symmetry": "Bg", "relative_intensity": null, "raman_active": true, "kinetic_energy": "F 82%, Sc 18%", "motion": "stretches Sc–F"}, {"frequency_cm-1": 449, "symmetry": "Ag", "relative_intensity": null, "raman_active": true, "kinetic_energy": "F 97%", "motion": "stretches Sc–F"}, {"frequency_cm-1": 475, "symmetry": "Ag", "relative_intensity": null, "raman_active": true, "kinetic_energy": "F 84%, Sc 16%", "motion": "stretches Sc–F"}, {"frequency_cm-1": 497, "symmetry": "Bu (⊥ b)", "relative_intensity": 45, "raman_active": false, "kinetic_energy": "F 89%", "motion": "stretches Sc–F"}, {"frequency_cm-1": 606, "symmetry": "Bu (⊥ b)", "relative_intensity": 75, "raman_active": false, "kinetic_energy": "F 77%, Mg 20%", "motion": "stretches Mg–F and Sc–F"}, {"frequency_cm-1": 606, "symmetry": "Ag", "relative_intensity": null, "raman_active": true, "kinetic_energy": "F 85%, Sc 15%", "motion": "stretches Sc–F"}]}, "structure": {"cell": {"a": 8.564, "b": 6.492, "c": 4.845, "beta": 105.91}, "sites": [["Mg", "2a", 0, 0, 0], ["Sc", "4i", 0.3207, 0, 0.5758], ["F", "4i", 0.1513, 0, 0.776], ["F", "4i", 0.4321, 0, 0.2431], ["F", "8j", 0.146, 0.1954, 0.2801]], "relaxed_in": "r²SCAN", "starting_structure": "a calculated one from the Alexandria database"}, "ground_state": {"method": "r²SCAN", "program": "dft", "energy_above_hull_meV_per_atom": 30, "magnetic_order": "none"}, "notes_on_the_results": {"notes": ["The Born charges, as means over directions and each element's atoms, are 2.26 for Mg, 3.53 for Sc and −1.17 for F. A line's dipole needn't follow from the mean Born charges, since their principal values run from −1.96 to −0.67 for F."]}, "run_times": {"this_property": ["r²SCAN DFPT Γ-point phonons, permittivity and Born charges with their ground state (11 atoms, 75 k-points, further k-points of its own for the field's response): 21 s on 16 vCPUs (Intel Xeon)."]}}